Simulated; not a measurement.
{"formula": "NpMoO4", "space_group": "Cmmm", "property": "Mössbauer parameters", "of": {"nucleus": "237Np"}, "method": {"name": "r²SCAN", "program": "dft", "known_error": "In our tests its isomer shifts missed 6 measured ones by 6 mm/s on average, of a range of 92."}, "notes": ["The parameters are for atoms at rest. They are calculated with harder PAW data than usual. Velocities are for the γ ray of 59.54 keV. They are calculated without the U, on the structure and in the magnetic order that r²SCAN+U gave. The coupling is eQVzz, for the ground level's tabulated quadrupole moment Q of +3886 mb (Stone, IAEA, INDC(NDS)-0833, 2021).", "The isomer shift is against NpAl₂, from the density at the nucleus by a straight line that is fitted to the measured shifts of 6 sites. So few sites, of which only one is in a metal, make the known error itself unsure. The one of Np(VI) was missed by 16 mm/s when it was left out of the fit. We haven't compared this nucleus's calculated couplings with measured ones.", "Spin–orbit coupling is left out, which can move the gradients at and beside Np. In our tests it moved some heavy elements' by next to nothing, and Bi's in Bi₂Se₃ by over half.", "The gradients are those of the magnetic state, whose order, uneven filling of the orbitals or slight distortion can give a site a gradient or an asymmetry that the structure's symmetry forbids.", "The remaining notes are on the crystal's structure and ground state.", "The ground state's moments on neptunium are the spins alone, without the orbital moments that spin–orbit coupling brings. The real moments on neptunium, and their order, may be quite different, or they may vanish.", "The gap in r²SCAN+U may be too narrow, but a U on Mo or W can also open a gap in a crystal that is really a metal.", "r²SCAN+U can choose the wrong magnetic order, or give one to a crystal that really has none."], "caution": "Some of these results are doubtful; see the notes after them.", "values": {"sites": {"Np": {"isomer_shift_mm_per_s": -28, "quadrupole_coupling_mm_per_s": null}}}, "structure": {"cell": {"a": 6.765, "b": 6.865, "c": 3.446}, "sites": [["Np", "2a", 0, 0, 0], ["Mo", "2c", 0.5, 0, 0.5], ["O", "4g", 0.3097, 0, 0], ["O", "4j", 0, 0.1959, 0.5]], "relaxed_in": "r²SCAN+U (U = 1 eV on Np and 2.7 eV on Mo)", "starting_structure": "a calculated one from the Alexandria database"}, "ground_state": {"method": "r²SCAN+U", "program": "dft", "energy_above_hull_meV_per_atom": 171, "magnetic_order": "ferromagnetic"}, "notes_on_the_results": {"notes": ["At Np the calculation gives a quadrupole coupling eQVzz of −73.96 mm/s, from Vzz = −37.8 along c and η = 0.96, with Vzz in 10²¹ V/m².", "No quadrupole coupling is given as a value, since the f shell may be partly filled, and this calculation can't be relied on for which of its orbitals are filled.", "No hyperfine field is given, since at Np it usually comes mostly from the 5f electrons' orbital moment, which needs spin–orbit coupling.", "By the DFT code in r²SCAN the crystal is a metal, with moments of up to 2.14 μB, so these values are of another state than the DFT code's in r²SCAN+U.", "The remaining notes are on the crystal's structure and ground state.", "An order of the f orbitals shifts atoms by up to 0.09 Å, which is averaged out in the structure that is given.", "The electrons with a U may settle in several states, and this is the lowest that a search found in this cell.", "A U works against bonds between atoms of Mo or W, and favours moments in their place. In this crystal, atoms of Mo or W have moments, and their polyhedra share edges or faces. Not all such neighbours really bond. But if these do, their moments, their couplings and the gap may be false, and a form with shorter bonds may be more stable. An oxide may also seem much more stable than it is: of 36 with such moments, the U lowered the energy above the hull in 28, and by over 100 meV per atom in 11."]}, "run_times": {"this_property": ["r²SCAN single point, 2 runs (6 atoms, spin-polarised): 22 s (120 k-points) and 68 s (448 k-points) on 4 vCPUs (Intel Xeon).", "r²SCAN single point (6 atoms, 1,000 k-points, spin-polarised): 44 s on 16 vCPUs (Intel Xeon).", "r²SCAN single point with electric field gradients, 2 runs (6 atoms, spin-polarised, 800 eV cutoff): 2.4 min (2,340 k-points) and 6.0 min (4,896 k-points) on 16 vCPUs (Intel Xeon).", "Together these used 2.5 vCPU-hours."]}}